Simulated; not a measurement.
{"molecule": "NiHF", "what": "The cross section and rate for the ionisation of fluorohydridonickel by electrons, with its polarisability, in the gas", "formula": "HFNi", "about": "Each species is calculated as one molecule in vacuum, in its lowest form found. Molecules are chosen to fill series, and some have never been made.", "series": ["The ions of MHF, in the gas", "The ions of NiFX, in the gas", "The ions of NiHX, in the gas", "The ions of NiH₂₋ₙFₙ, in the gas"], "method": {"structure": "The lowest form found of the neutral, a triplet, from starts that the learned potential OrbMol-v2 proposed. It was relaxed in ωB97X-D3(BJ), in PySCF.", "cross_section": "The binary-encounter-Bethe (BEB) model of Kim and Rudd (Phys. Rev. A 50, 3954), a formula with no fitted constant, on the binding and kinetic energies of Hartree–Fock orbitals from PySCF 2.15.1. Those are in def2-TZVP. The level with the largest share (53%) of the orbital that ωB97X-D3(BJ)'s ion lacks is moved to ωB97M-V's vertical ionisation energy, as is any that lies above that, and the others keep Hartree–Fock's energies, which are often too deep. The rates depend strongly on those levels, so they're rougher than the peak. It's the total over all the ions that a collision gives, but leaves out excitation followed by autoionisation. Orbitals of like energies are listed together. Atoms beyond Ne have that basis uncontracted, and SBKJC core potentials, after Huo and Kim (Chem. Phys. Lett. 319, 576). Ionisation from those cores is left out.", "on_G₀W₀'s_levels": "The same sum, on ωB97X-D3(BJ)'s orbitals in that basis, with their binding energies from PySCF's G₀W₀ (density-fitted, by analytic continuation), and with no level moved. Each estimates a band of the photoelectron spectrum, without spin–orbit coupling, though beyond about 20 eV a real band often breaks up into satellites. Levels that DFT puts deeper than 40 eV only keep DFT's energies, and are marked so. A level's make-up is Löwdin's, in the free atoms' orbitals. Each spin has levels of its own, which only roughly stand for the ion's multiplets.", "dipole_and_polarisability": "ωB97M-V without its VV10 term, in PySCF, with all electrons in x2c-TZVPPall and diffuse functions. The polarisability is the electronic part alone, from the dipole in small static fields."}, "checks_against_measurements": ["On 1 measured peak cross section of a transition metal's compound, BEB on Hartree–Fock's levels is off by 0.30 Å² (2.0%), but that is too few to judge. BEB on G₀W₀'s levels is off by 9.7%.", "The rates, and the cross sections away from the peak, aren't checked.", "On 23 measured first photoelectron bands of transition metals' compounds (mostly closed shells), G₀W₀ is off by a mean of 0.25 eV (2.6%) and at most 0.7 eV, which passes the limit of 5% that was set beforehand. Their deeper levels aren't checked.", "On 16 measured polarisabilities (of hydrides, halides, three metallocenes and OsO4), ωB97M-V is off by a mean of 0.31 Å³ (3.6%), which passes the limit of 6% that was set beforehand, as do its trends. It had no case like this one, so this counts as unchecked."], "doubts": ["Some of these results are doubtful; see the notes after them."], "vertical_ionisation_energy_eV": {"ωB97M-V": 11.67, "PBE0-D3(BJ)": 11.49, "r²SCAN-D4": 11.27, "B2GP-PLYP-D3(BJ)": 11.75, "CCSD(T)": 11.73}, "Hartree–Fock_orbitals_[binding_eV,kinetic_eV,electrons]": [[11.8, 21.8, 1], [12.6, 23.1, 1], [15.0, 106.1, 1, "moved to the ionisation energy"], [15.2, 92.0, 2], [15.3, 81.4, 1], [15.4, 126.7, 1], [15.5, 103.0, 1], [17.8, 240.1, 1], [18.7, 185.3, 1], [18.8, 220.1, 1], [20.2, 241.2, 2], [20.5, 237.4, 1], [21.8, 237.2, 2], [40.2, 105.3, 2], [87.3, 125.8, 3], [94.3, 127.6, 3], [133.9, 66.3, 1], [139.8, 66.9, 1], [713.0, 1013.4, 2]], "BEB_cross_section_Å²": {"12 eV": 0.0168, "15 eV": 0.351, "20 eV": 1.17, "30 eV": 2.5, "50 eV": 3.75, "70 eV": 4.21, "100 eV": 4.38, "200 eV": 4.01, "500 eV": 2.76, "1000 eV": 1.81}, "its_peak": {"eV": 105, "Å²": 4.39}, "BEB_rate_coefficient_for_Maxwellian_electrons_m³_per_s": {"kT = 2 eV": {"value": 4.8e-17, "with_the_methods'_highest_and_lowest_ionisation_energies": [4.8e-17, 5e-17]}, "kT = 3 eV": {"value": 5.1e-16, "with_the_methods'_highest_and_lowest_ionisation_energies": [5.1e-16, 5.3e-16]}, "kT = 5 eV": {"value": 4.1e-15, "with_the_methods'_highest_and_lowest_ionisation_energies": [4.1e-15, 4.2e-15]}, "kT = 10 eV": {"value": 2.5e-14, "with_the_methods'_highest_and_lowest_ionisation_energies": [2.4e-14, 2.5e-14]}}, "on_G₀W₀'s_levels": {"G₀W₀_levels_[binding_eV,kinetic_eV,electrons,make-up]": [[11.7, 39.6, 1, "58% H 1s, 25% Ni 4s"], [12.1, 46.9, 1, "59% H 1s"], [12.5, 193.2, 1, "70% Ni 3d, 24% F 2p"], [12.6, 150.7, 1, "65% F 2p, 34% Ni 3d"], [13.1, 210.3, 1, "83% Ni 3d"], [13.3, 119.2, 2, "78% F 2p"], [13.4, 121.6, 2, "68% F 2p, 26% Ni 3d"], [14.5, 244.9, 1, "100% Ni 3d"], [14.6, 176.5, 1, "66% Ni 3d, 34% F 2p"], [14.8, 232.7, 1, "92% Ni 3d"], [15.4, 121.5, 1, "54% F 2p, 34% Ni 3d"], [15.5, 206.7, 1, "82% Ni 3d"], [16.1, 218.5, 1, "87% Ni 3d"], [16.7, 183.7, 1, "67% Ni 3d, 25% F 2p"], [34.9, 106.8, 2, "95% F 2s"], [75.7, 125.5, 3, "100% Ni 3p", "DFT's"], [78.5, 126.6, 3, "100% Ni 3p", "DFT's"], [116.8, 66.0, 1, "99% Ni 3s", "DFT's"], [119.4, 66.4, 1, "99% Ni 3s", "DFT's"], [672.0, 1012.9, 2, "100% F 1s", "DFT's"]], "BEB_cross_section_Å²": {"12 eV": 0.0131, "15 eV": 0.404, "20 eV": 1.38, "30 eV": 2.8, "50 eV": 4.2, "70 eV": 4.76, "100 eV": 5.04, "200 eV": 4.74, "500 eV": 3.31, "1000 eV": 2.18}, "its_peak": {"eV": 114, "Å²": 5.06}, "BEB_rate_coefficient_for_Maxwellian_electrons_m³_per_s": {"kT = 2 eV": 5.3e-17, "kT = 3 eV": 5.8e-16, "kT = 5 eV": 4.7e-15, "kT = 10 eV": 2.8e-14}, "agreement": "Its first level, at 11.66 eV, is within 1% of ωB97M-V's vertical ionisation energy. Its peak is 15% above that on Hartree–Fock's levels, and its rate at kT = 3 eV is 14% above theirs."}, "in_ωB97M-V": {"dipole_moment_D": 2.28, "mean_polarisability_Å³": 4.09}, "atoms_in_ωB97X-D3(BJ)_Å": "Ni 0.000 0.000 0.000; H 1.517 0.042 0.111; F -1.521 0.141 -0.866", "notes_on_the_results": {"doubts": ["The lowest state of NiHF⁺ at the neutral's structure differs from the neutral's by more than one electron's orbital, so a spectrum's first strong band may be another's."]}, "run_times": ["ωB97X-D3(BJ) relaxations of a neutral species, with its vibrations, and its single points in four functionals and with spin–orbit coupling, and its ions at that structure, its Hartree–Fock orbitals and its dipole in small fields, in PySCF (3 atoms): 289 s on 4 vCPUs (Intel Xeon).", "ωB97X-D3(BJ) single points of a neutral and its cation, with the neutral's Hartree–Fock orbitals and G0W0 levels, in PySCF (3 atoms): 31 s on 4 vCPUs (AMD EPYC)."]}